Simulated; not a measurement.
{"formula": "MgBeTe2", "space_group": "I-42d", "property": "Seebeck coefficient against doping and temperature", "of": {"carriers": "holes"}, "method": {"name": "Boltzmann equation at a constant relaxation time, on HSE06's bands with spin–orbit coupling, as our own script fitted them to its levels and r²SCAN's", "program": "The DFT code and BoltzTraP2 26.3.1", "known_error": "In our only tests with gaps over 1 eV in r²SCAN, on three oxides and TiCoSb, whose gaps reach 2.2 eV, it fell short of all 14 measured coefficients, typically by a third."}, "notes": ["BoltzTraP2 interpolated the bands from 108 k-points that symmetry leaves distinct, and misses further points near the edges by about 1 meV.", "Each mass is that of one parabolic band with as many holes and the same conductivity or Seebeck coefficient.", "The values without an axis are for grains of all orientations side by side.", "While one sign of carrier conducts, the coefficient depends on how the relaxation time changes with energy, and not on its length. The second set of values has scattering in proportion to the density of states, which in doped crystals missed measurements by more, nearly always falling short, and sometimes had the wrong sign.", "The highest power factor is sought among the dopings of 10¹⁷ to 10²¹ per cm³ that give the coefficient the carriers' own sign, and leave the Fermi level within 0.5 eV of the gap.", "Doping only moves the Fermi level in the static crystal's bands, which is crude at 10²¹ per cm³. Phonon drag and polarons are left out, and whether the crystal can be so doped or so heated isn't calculated.", "The remaining notes are on the crystal's structure and ground state.", "The gap in r²SCAN+rVV10 is typically 20 to 30% too narrow, by our tests.", "With spin–orbit coupling a gap in r²SCAN+rVV10 is usually too narrow, so it needn't be nearer the real one than the gap without."], "values": {"net_doping_per_cm3": [1e+18, 1e+19, 1e+20, 1e+21], "seebeck_coefficient_microvolt_per_K": {"300 K": [476, 285, 123, 36], "600 K": [583, 386, 201, 71], "900 K": [644, 447, 255, 101]}, "seebeck_coefficient_with_scattering_by_density_of_states_microvolt_per_K": {"300 K": [372, 195, 76, 12], "600 K": [501, 307, 137, 27], "900 K": [567, 370, 184, 44]}, "seebeck_coefficient_by_axis_microvolt_per_K": {"a": {"300 K": [481, 290, 123, 36], "600 K": [585, 388, 202, 70], "900 K": [645, 447, 255, 100]}, "c": {"300 K": [465, 277, 122, 37], "600 K": [580, 384, 200, 72], "900 K": [644, 446, 255, 102]}}, "conductivity_over_relaxation_time_1e18_per_ohm_m_s": {"300 K": [0.046, 0.45, 4.4, 35], "600 K": [0.043, 0.42, 4.1, 34], "900 K": [0.039, 0.39, 3.9, 32]}, "conductivity_over_relaxation_time_by_axis_1e18_per_ohm_m_s": {"a": {"300 K": [0.044, 0.44, 4.3, 35], "600 K": [0.042, 0.42, 4.1, 34], "900 K": [0.039, 0.39, 3.8, 32]}, "c": {"300 K": [0.05, 0.48, 4.5, 36], "600 K": [0.044, 0.44, 4.2, 35], "900 K": [0.041, 0.4, 4.0, 33]}}, "fermi_level_below_the_valence_band_top_eV": {"300 K": [-0.07, 0.0, 0.09, 0.33], "600 K": [-0.2, -0.08, 0.06, 0.32], "900 K": [-0.37, -0.19, 0.01, 0.3]}, "conductivity_mass_in_electron_masses": {"300 K": [0.62, 0.62, 0.64, 0.81], "600 K": [0.66, 0.66, 0.68, 0.83], "900 K": [0.71, 0.72, 0.73, 0.87]}, "seebeck_mass_in_electron_masses": {"300 K": [0.87, 0.91, 1.0, 1.2], "600 K": [1.0, 1.0, 1.0, 1.2], "900 K": [1.1, 1.1, 1.1, 1.2]}, "highest_power_factor_over_relaxation_time_1e10_W_per_m_K2_s": {"300 K": 6.6, "600 K": 19, "900 K": 35}, "doping_at_that_power_factor_per_cm3": {"300 K": 1e+20, "600 K": 3e+20, "900 K": 5e+20}, "seebeck_coefficient_at_that_power_factor_microvolt_per_K": {"300 K": 125, "600 K": 125, "900 K": 135}, "gap_of_these_bands_eV": 2.58}, "structure": {"cell": {"a": 6.129, "c": 11.684}, "sites": [["Mg", "4a", 0, 0, 0], ["Be", "4b", 0, 0, 0.5], ["Te", "8d", 0.294, 0.25, 0.125]], "relaxed_in": "r²SCAN+rVV10", "starting_structure": "a calculated one, made by putting other elements into a structure from the Materials Project or the Crystallography Open Database and relaxing it with the learned potential PET-OMat"}, "ground_state": {"method": "r²SCAN+rVV10", "program": "dft", "energy_above_hull_meV_per_atom": 38, "magnetic_order": "none"}, "notes_on_the_results": {"notes": ["The bands are r²SCAN's, corrected by a fit to HSE06's own levels at 53 k-points. Near the edges the fit misses a point that is left out of it by about 1 meV, on average.", "The bands have a gap of 2.58 eV, against a gap of 2.28 eV in r²SCAN with spin–orbit coupling.", "Within 0.3 eV of their top, the valence bands have maxima at Γ (one valley) and at Γ (one valley, 0.04 eV lower)."]}, "run_times": {"this_property": ["r²SCAN single point, 2 runs (8 atoms): 5 s (75 k-points) and 13 s (200 k-points) on 4 vCPUs.", "r²SCAN single point with band energies, 2 runs (8 atoms, 75 k-points): 6 s (bands at 3 k-points) and 23 s (bands at 49 k-points) on 4 vCPUs (Intel Xeon).", "r²SCAN+SOC single point with band energies, 3 runs (8 atoms, 75 k-points): from 14 s (bands at 36 k-points) to 19 s (bands at 68 k-points) on 16 vCPUs, summing to 48 s.", "r²SCAN+SOC single point with band energies, 3 runs (8 atoms, 75 k-points): from 14 s to 22 s (both of those: bands at 5 k-points) on 4 vCPUs, summing to 50 s.", "Gaussian-process model of a hybrid's correction to the bands, 3 runs: 1 to 2 s each on 4 vCPUs (Intel Xeon), summing to 5 s.", "HSE06+SOC single point with band energies, 2 runs (8 atoms, 16 k-points, light settings): 2.6 min (bands at 20 k-points) and 3.5 min (bands at 28 k-points) on 16 vCPUs (AMD EPYC).", "BoltzTraP2, band interpolation and Boltzmann transport (8 atoms, 14 bands, 108 irreducible k-points): 9 s on 4 vCPUs (Intel Xeon).", "BoltzTraP2, band interpolation and search for valleys (8 atoms, 14 bands, 108 irreducible k-points): 8 s on 4 vCPUs (Intel Xeon).", "Together these used 2.0 vCPU-hours."]}}